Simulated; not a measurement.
{"formula": "Cs8Ag2HgO", "space_group": "P-1", "property": "orbital make-up of the electronic states", "method": {"name": "r²SCAN, with Löwdin's projections of the states", "program": "our DFT code", "known_error": "In our tests on 61 crystals, our DFT code and VASP agreed within 0.05 eV on a centre and 1 point on a share nine times in ten, but another choice of orbitals often changes a share by 10 to 60% of itself, and typically moves a centre by 0.1 eV, or by 0.3 for an early metal's d and 0.7 for a metal's p."}, "notes": ["Our DFT code projects the states on free atoms' orbitals, made orthogonal by Löwdin's method, and our own script averages over energy, so counts and shares are approximate.", "The values leave out spin–orbit coupling.", "The remaining notes are on the crystal's structure and ground state.", "r²SCAN can give a metal moments that are too large, or that the real one lacks, and can choose the wrong order."], "values": {"filled_shells": null, "shares_at_the_fermi_level_percent": null}, "structure": {"cell": {"a": 8.154, "b": 8.785, "c": 9.752, "alpha": 91.48, "beta": 98.61, "gamma": 95.89}, "sites": [["Cs", "2i", 0.1506, 0.7329, 0.423], ["Cs", "2i", 0.2175, 0.1923, 0.3371], ["Cs", "2i", 0.2566, 0.0769, 0.7293], ["Cs", "2i", 0.2873, 0.6248, 0.9842], ["Ag", "2i", 0.4442, 0.4722, 0.6283], ["Hg", "1a", 0, 0, 0], ["O", "1b", 0, 0, 0.5]], "relaxed_in": "r²SCAN", "starting_structure": "a calculated one from the Alexandria database"}, "ground_state": {"method": "r²SCAN", "program": "our DFT code", "energy_above_hull_meV_per_atom": 75, "magnetic_order": "antiferromagnetic"}, "notes_on_the_results": {"notes": ["A run for this analysis departs from the ground state's: a moment differs by 0.17 μB. So one of the two isn't converged, or they are in different states. For that reason its figures, which follow, don't count as the crystal's values. Filled states per atom, of the shells that this analysis covers, with their centre, and in brackets their mean energies around the 10% and the 90% mark: Cs 5p, 6.0 electrons at −10.71 eV (−11.13 to −10.25); Ag 4d, 10.0 electrons at −4.35 eV (−4.81 to −3.98); Hg 5d, 10.0 electrons at −7.74 eV (−7.86 to −7.64); O 2p, 5.4 electrons at −1.93 eV (−2.12 to −1.86). Energies are from the Fermi level, and states are counted down to −12 eV, or −17 for Cs 5p and Hg 5d. A shell may have gaps between its marks, and a little weight in a distant band can pull either one far out.", "A run for this analysis departs from the ground state's: a moment differs by 0.17 μB. So one of the two isn't converged, or they are in different states. For that reason its figures, which follow, don't count as the crystal's values. States at the Fermi level, per eV and per atom of each element: Ag 4d 0.003, Hg 5d 0.000 and O 2p 0.037. So the states there are 1% O 2p and 99% in other orbitals. All the states, of both spins, per eV and atom: 0.271 at the Fermi level. Below it they average 0.643 over 0.3 eV and 0.333 over 1.5 eV, and above it 0.593 and 0.890. Averaged over about 0.1 eV, the curve that gives those means has 0.501 at its own Fermi level, so the figures at the Fermi level depend much on how the states are smeared and sampled. Within 1.5 eV of the Fermi level, and averaged over about 0.1 eV, that density is highest (1.29) at +1.20 eV. Unaveraged, it is under 0.002, as in a gap or a very light band, from about −1.08 to −0.58 eV. The empty d shell of Cs isn't projected on, though those of Ca, Sr and Ba are. So the other atoms' figures take in part of that weight, and can read up to about a fifth higher than they would beside one of those three.", "The remaining notes are on the crystal's structure and ground state.", "Spin–orbit coupling takes the ground state's density of states at the Fermi level from 0.27 to 0.07 per eV per atom."]}, "run_times": {"this_property": ["Our DFT code, r²SCAN single point with density of states, 4 runs (24 atoms, 240-point k-mesh for the density of states, spin-polarised): from 9.4 min (36 k-points) to 32 min (120 k-points) on 16 vCPUs (Intel Xeon), summing to 81 min."]}}